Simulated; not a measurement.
{"formula": "Nb2VIn", "space_group": "P4/mmm", "property": "relaxed structure and formation energy", "method": {"name": "r²SCAN", "program": "dft", "known_error": "On alloys and other crystals with few anions or none in our tests, it missed measured formation enthalpies by 0.05 eV per atom and volumes by 1.5% on average. Its competing phases and elements may have used any of our builds. Put on one zero, their energies agreed within 0.13 meV per atom in nine of ten, but about one magnetic run in fifty ended in another state."}, "notes": ["A learned potential took the relaxation's first steps, and DFT finished it. No distortion of lower symmetry was looked for, except any that an order of spins or orbitals brings, so the crystal may be unstable against one.", "The hull is built from a list of measured and predicted phases of these elements, in the same method. Most of those were relaxed by a learned potential and then loosely by DFT, which in a few left the potential's cell as it was.", "In our tests the cohesive energies of 22 transition metals missed by 0.4 eV per atom on average, and a compound carries its elements' errors in proportion.", "The states at the Fermi level are averaged over about 0.1 eV.", "The formation energy is relative to bcc Nb, bcc V and tetragonal In.", "Our list of phases has no other structure of this formula, so none was compared."], "structure": {"cell": {"a": 3.286, "c": 6.565}, "sites": [["Nb", "2g", 0, 0, 0.215], ["V", "1c", 0.5, 0.5, 0], ["In", "1d", 0.5, 0.5, 0.5]], "relaxed_in": "r²SCAN", "before_relaxation": {"source": "a calculated one from the Alexandria database", "space_group": "P4/mmm", "cell": {"a": 3.287, "c": 6.673}, "sites": [["Nb", "2g", 0, 0, 0.2138], ["V", "1c", 0.5, 0.5, 0], ["In", "1d", 0.5, 0.5, 0.5]]}}, "values": {"formation_energy_eV_per_atom": -0.029, "energy_above_hull_meV_per_atom": 88, "cohesive_energy_eV_per_atom": 5.01, "band_gap_eV": 0.0, "states_at_fermi_level_per_eV_per_atom": 0.54, "unenhanced_sommerfeld_coefficient_mJ_per_K2_per_mol_of_atoms": 1.27, "density_g_per_cm3": 8.24, "volume_Å3_per_atom": 17.72, "magnetic_order": "none", "dimensions_of_bonding": 3, "is_polar": false, "nearest_neighbours_Å": {"Nb–V": 2.72, "Nb–In": 2.98}, "neighbours": {"Nb": "4 V at 2.72 Å, 5 Nb (1 at 2.82 and 4 at 3.29 Å) and 4 In at 2.98 Å", "V": "8 Nb at 2.72 Å, 2 In at 3.28 Å and 4 V at 3.29 Å", "In": "8 Nb at 2.98 Å, 2 V at 3.28 Å and 4 In at 3.29 Å"}, "lowest_mixture_of_other_formulas": [{"formula": "Nb3In", "space_group": "P4/mmm", "share_of_atoms": 0.5, "formation_energy_eV_per_atom": -0.085, "structure_is_from": "Alexandria"}, {"formula": "NbV2In", "space_group": "Fm-3m", "share_of_atoms": 0.5, "formation_energy_eV_per_atom": -0.149, "structure_is_from": "our own calculations"}], "energy_above_that_mixture_meV_per_atom": 88}, "notes_on_the_results": {"notes": ["No lower state came from starting with parallel or opposed spins."]}, "run_times": {"relaxation_and_ground_state": ["The learned potential PET-OMat, first guess at the structure, which DFT may not use (4 atoms): 14 s on 4 vCPUs (AMD EPYC).", "r²SCAN single point, 11 runs: from 4 s (4 atoms, 432 k-points, light settings) to 13 s (8 atoms, 256 k-points, spin-polarised, light settings) on 4 vCPUs (AMD EPYC), summing to 82 s.", "r²SCAN relaxation (4 atoms, 512 k-points, 5 steps): 7 s on 4 vCPUs (AMD EPYC).", "r²SCAN relaxation (4 atoms, 2,744 k-points, 5 steps): 10 s on 16 vCPUs (AMD EPYC).", "r²SCAN single point with band energies (4 atoms, 576 k-points, bands at 269 k-points): 9 s on 4 vCPUs (Intel Xeon).", "Together these used 10 vCPU-minutes."]}}